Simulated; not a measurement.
{"formula": "C2H14F4O5SZr", "space_group": "P-1", "property": "effective masses", "method": {"name": "r²SCAN+rVV10 without spin–orbit coupling or phonons, as the bare bands' conductivity masses, averaged over each edge's carriers at 300 K", "program": "The DFT code and BoltzTraP2 26.3.1"}, "notes": ["A carrier's mass is the harmonic mean over directions.", "The distance to the next band is the least at one k-point, among the states within 0.1 eV of the edge.", "A density-of-states mass gives the effective density of states at 300 K, and can lie under the conductivity mass where a band isn't parabolic.", "Values are capped at 50 mₑ. A heavier mass is only rough, and the interpolation's noise can make it far too light.", "Coordinates of k are in the reciprocal axes of the conventional cell.", "The remaining notes are on the crystal's structure and ground state.", "In a crystal of molecules, the gap in r²SCAN+rVV10 was typically 35 to 45% narrower than by G₀W₀ in our tests."], "structure": {"cell": {"a": 7.163, "b": 8.175, "c": 9.142, "alpha": 97.48, "beta": 97.87, "gamma": 108.8}, "sites": [["Zr", "2i", 0.1769, 0.3176, 0.2369], ["H", "2i", 0.1246, 0.9204, 1.0002], ["H", "2i", 0.1794, 0.8278, 0.2208], ["H", "2i", 0.1901, 0.2799, 0.8241], ["H", "2i", 0.218, 0.7741, 0.9548], ["H", "2i", 0.1857, 0.9343, 0.4065], ["H", "2i", 0.2055, 0.1946, 0.6354], ["H", "2i", 0.2449, 0.9223, 0.7027], ["H", "2i", 0.3435, 0.4198, 0.7188], ["H", "2i", 0.3398, 0.8033, 0.3792], ["H", "2i", 0.4219, 0.6573, 0.0505], ["H", "2i", 0.4432, 0.0531, 0.8087], ["H", "2i", 0.4663, 0.6447, 0.5652], ["H", "2i", 0.447, 0.2051, 0.0326], ["H", "2i", 0.5059, 0.1813, 0.3135], ["C", "2i", 0.2069, 0.3088, 0.7124], ["C", "2i", 0.1977, 0.8189, 0.3394], ["O", "2i", 0.0113, 0.5203, 0.7617], ["O", "2i", 0.0914, 0.8001, 0.9447], ["O", "2i", 0.3909, 0.9631, 0.717], ["O", "2i", 0.4483, 0.7757, 0.0275], ["O", "2i", 0.4471, 0.2733, 0.3445], ["S", "2i", -0.0006, 0.6316, 0.3633], ["F", "2i", 0.0161, 0.1482, 0.353], ["F", "2i", 0.2172, 0.1144, 0.0989], ["F", "2i", 0.309, 0.5063, 0.4239], ["F", "2i", 0.3393, 0.4661, 0.1093]], "relaxed_in": "r²SCAN+rVV10", "starting_structure": "a measured one from the Crystallography Open Database"}, "values": {"electron_mass_mₑ": 26, "electron_masses_by_direction_mₑ": {"at 15° from a": 19, "at 19° from the normal to the ac plane": 27, "at 19° from [01−1]": 40}, "electron_density_of_states_mass_mₑ": 14, "effective_density_of_conduction_states_at_300_K_per_cm3": 1.4e+21, "conduction_bottom_at": "near k = (0.13, 0.2, 0.38)", "distance_to_the_next_conduction_band_eV": 0.0, "hole_mass_mₑ": 25, "hole_masses_by_direction_mₑ": {"along b": 11, "at 6° from the normal to the ab plane": 36, "at 6° from the normal to the bc plane": "over 50"}, "hole_density_of_states_mass_mₑ": 13, "effective_density_of_valence_states_at_300_K_per_cm3": 1.2e+21, "valence_top_at": "zone-boundary point k = (0.5, 0, −0.5)", "distance_to_the_next_valence_band_eV": 0.23}, "ground_state": {"method": "r²SCAN+rVV10", "program": "dft", "energy_above_hull_meV_per_atom": 53, "magnetic_order": "none"}, "notes_on_the_results": {"notes": ["Holes, whose edge lies at the zone-boundary point k = (0.5, 0, −0.5): 11.2 mₑ along b, 36.3 at 6° from the normal to the ab plane and 370 at 6° from the normal to the bc plane, with a harmonic mean of 25.0. Their density-of-states mass, with all bands and valleys, is 13.3 mₑ. At the edge's own wavevector, the next band lies 0.31 eV lower. Among the states within 0.1 eV of the edge, that vertical distance falls to about 0.23 eV.", "The remaining notes are on the crystal's structure and ground state.", "Its volume ends 8% smaller than in the measured structure from which it began. The calculation leaves out thermal and zero-point expansion."], "on_the_method": {"known_error": "We have no test on crystals of molecules or on bands as narrow as its electrons' and holes', whose masses depend strongly on the functional, and whose real carriers often hop as small polarons."}}, "run_times": {"this_property": ["r²SCAN+rVV10 single point with band energies, 5 runs (54 atoms, 24 k-points): from 13 s (bands at 1 k-point) to 1.7 min (bands at 320 k-points) on 16 vCPUs, summing to 3.1 min.", "BoltzTraP2, band interpolation and Boltzmann transport (54 atoms, 6 bands, 96 irreducible k-points): 4 s on 4 vCPUs (AMD EPYC).", "Together these used 51 vCPU-minutes."]}}